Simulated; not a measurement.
{"fragment": "H", "formula": "H", "covered_by": "N*, 12 in the cell, or 7.9 a nm²", "face": "TaSi₂(10-12)", "about": "Part of a network of reactions for the thermal atomic layer deposition of TaSi2 on itself. The slab was cut from the crystal at rev-vdW-DF2's lattice (a = 4.800, c = 6.586 Å), and is 7.6 Å thick, with its lowest 52% of atoms held and Si outermost. In rev-vdW-DF2 it had the lowest surface energy of 24 endings of 6 low-index faces that aren't polar, each in its smallest cell, at chemical potentials midway between those of the film's equilibria with its two neighbouring solids. In rev-vdW-DF2's tests of this slab with Cl, CO and an adatom, a finer k-mesh than the energies' moved an energy of adsorption by up to 0.009 eV (0.6%), a wider cell (where the site was the same) by 0.01 eV (0.7%), and more held layers by 0.06 eV (3.8%), where the percentages are of those energies' mean size.", "method": "Plane-wave PAW DFT in our DFT code. rev-vdW-DF2 made the structures and vibrations, from starts that learned potentials proposed, and r²SCAN+rVV10, optB88-vdW and RPBE are single points on those structures. optB88-vdW is close kin to rev-vdW-DF2, so their agreement shows little. RPBE has no dispersion, so it binds large fragments too weakly, to the slab and to each other. A star marks what is adsorbed. Energies are electronic, with no zero-point energy unless they say so. PET-MAD ran with D3 dispersion. The slab is Ta27Si60, with its lowest 45 atoms held, in a cell of 1.53 nm² by 22.5 Å, with a dipole correction. Its k-mesh is 2×2 shifted for structures and 3×3 shifted for energies, which are extrapolated from a Gaussian smearing of 0.2 eV. Each energy had a search for lower electronic states. rev-vdW-DF2's also tested for a magnet, and the other methods have spin only where it found one. In a bond or a structure the slab's atoms are marked (s) and the layer's (l), and z is from the slab's highest atom under the layer alone. Atoms count as bonded within 1.22 times the sum of their covalent radii plus 0.1 Å, and hollows of different stacking aren't told apart. Wavenumbers are with the slab held still, so by the reduced mass the stretch of a bond to one of its atoms is too low, by up to about half where that atom is much the lighter. The layer is held still too, so the stretch of a heavy atom's bond to one of its light atoms can be several times too low. The layer's copies are spectators, and whatever the equation names is added to them. Every structure has that same count, which stay whole on the slab but are arranged anew, and its energy is taken against the layer alone, as its own search arranged it, which needn't be the lowest way. What is added can squeeze the spectators into the rest of a small cell, which can cost more than on a wide face at this coverage. Only a metal atom that is added, bare or in a complex, may bond to spectators, and not if one of its ligands is their like. Any other bond to one counts as another species, and so as another step. Whether such a layer would form, or last at a process's temperature, isn't tested here.", "the_layer_alone_in_rev-vdW-DF2": {"copies_by_their_bonds": {"N to 1 Si and 2 Ta": 6, "N to 2 Si and 1 Ta": 5, "N to 2 Si": 1}, "copies_under_a_slab_atom": 1, "it_rebuilds_the_face": "It moves atoms of the slab by up to about 1.3 Å."}, "known_errors": ["Against 9 binding energies of H, O and small molecules on Ru, Rh and Ir, derived from measurements, the mean absolute error was 0.33 eV (29% of the mean size) in rev-vdW-DF2, 0.49 (43%) in r²SCAN+rVV10, 0.33 (29%) in optB88-vdW and 0.29 (25%) in RPBE. In rev-vdW-DF2, all of them were too strong. RPBE's error is mostly that of NH₃ and two alkanes, which it binds too weakly or not at all. In rev-vdW-DF2, 7 differences between them of over 0.2 eV (0.61 on average) were 25% off, and 100% had the right sign. So rev-vdW-DF2 missed our pass mark (0.2 eV and 25%, with differences under 50% off and 85% right in sign). Trends between faces are barely tested. No measured case had a halogen, a precursor or a large ligand, or was on Mo or a compound.", "That check is of clean faces. Among spectators only two values were checked, water's binding among O on Ru and CO's barrier to burning among O on Rh (with 0.44 of a layer, against the measured 0.5), and the mean absolute error was 0.18 eV (20% of the mean size) in rev-vdW-DF2, 0.33 (37%) in r²SCAN+rVV10, 0.18 (21%) in optB88-vdW and 0.27 (30%) in RPBE. These are too few for a pass.", "A lower arrangement may exist. A fragment that is no step's reactant has seldom had such a start.", "Of 161 random states and tops on covered faces, a search twice as long from another seed found one lower by over 0.1 eV for 29 (18%), by 1.12 eV at most, and only a higher one for 25. It found one for 1 of the 2 that had none.", "In 14 random cases with no spin in the narrower cells, VASP's r²SCAN+rVV10 gave the saddles' heights over their two ends within 0.008 eV of this program's on average (1.0% of their mean size), and 0.04 eV at worst."], "search": "The learned potential PET-MAD relaxed 118 starts, and then 96 changes to the lowest. Some were set aside, as one of the slab's atoms left its site (3 starts); it bonded to a spectator (3 starts). Another learned potential relaxed the lowest again. DFT relaxed 2 of the proposed structures.", "reaction": "0.5 H2(g) → H*", "its_energy_eV": {"covered": {"rev-vdW-DF2": -1.2, "r²SCAN+rVV10": -1.32, "optB88-vdW": -1.14, "RPBE": -1.03, "range": "0.29 eV, 25% of their mean size (0.18 eV without RPBE)", "signs": "agree"}, "clean": {"rev-vdW-DF2": -0.36, "r²SCAN+rVV10": -0.46, "optB88-vdW": -0.33, "RPBE": -0.22}}, "rise_from_the_clean_face_eV": {"rev-vdW-DF2": -0.84, "r²SCAN+rVV10": -0.86, "optB88-vdW": -0.81, "RPBE": -0.82, "range": "0.05 eV, 6% of their mean size (0.05 eV without RPBE)", "signs": "agree"}, "in_rev-vdW-DF2": {"bonded": "H to 1 Si", "bonded_on_the_clean_face": "H to 1 Si and 1 Ta", "bonds_to_the_slab_Å": {"H1–Si(s)": [1.49]}, "bader_charge_e": -0.65, "work_function_eV": {"the_layer_alone": 4.95, "with_it": 4.87}, "wavenumbers_cm-1": "695 714 2137", "to_the_nearest_spectators_Å": ["H1–N(l) 2.69", "H1–N(l) 2.77", "H1–N(l) 2.77"], "structure_Å": "H1 0.00 0.00 1.64; Si(s) -0.28 -0.59 0.31; N(l) 0.98 -0.21 -0.85; N(l) -1.74 -0.09 -0.51; N(l) -0.57 -2.31 0.23"}, "notes_on_the_results": {"doubts": ["H*, with the layer, moves an atom of the slab by about 1.59 Å, so it doesn't simply lie on the face as that was cut."]}, "run_times": ["a search for a fragment's layers with the learned potential PET-MAD (117 atoms): 6,160 s on 16 vCPUs (AMD EPYC).", "anneals by molecular dynamics, and relaxations with a learned potential, and not DFT (99 atoms): 91 s on one shared H100.", "relaxations with a learned potential, and not DFT, 2 runs (99 to 100 atoms): 1 s each on one shared H100.", "rev-vdW-DF2 relaxation of a slab in our DFT code, 7 runs (99 to 100 atoms): 83 to 211 s each on 16 vCPUs (AMD EPYC, Intel Xeon).", "rev-vdW-DF2 single point on a slab in our DFT code, with a search for lower electronic states, 3 runs (99 to 100 atoms): 27 to 480 s each on 16 vCPUs (AMD EPYC, Intel Xeon).", "a search for a fragment's poses with the learned potential PET-MAD (88 atoms): 62 s on 16 vCPUs (AMD EPYC).", "a search for a fragment's poses among spectators with the learned potential PET-MAD (100 atoms): 579 s on 16 vCPUs (AMD EPYC).", "r²SCAN+rVV10 single point on a slab in our DFT code, with a search for lower electronic states, 2 runs (99 to 100 atoms): 283 to 299 s each on 16 vCPUs (AMD EPYC, Intel Xeon).", "optB88-vdW single point on a slab in our DFT code, with a search for lower electronic states, 2 runs (99 to 100 atoms): 90 to 100 s each on 16 vCPUs (AMD EPYC, Intel Xeon).", "RPBE single point on a slab in our DFT code, with a search for lower electronic states, 2 runs (99 to 100 atoms): 55 to 68 s each on 16 vCPUs (AMD EPYC).", "rev-vdW-DF2 force constants of an adsorbate by finite differences in our DFT code (100 atoms): 162 s on 16 vCPUs (Intel Xeon)."]}